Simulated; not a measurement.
{"formula": "Rb3YAc2Te6", "space_group": "C2/m", "property": "relaxed structure and formation energy", "method": {"name": "r²SCAN+rVV10", "program": "dft", "known_error": "On compounds with a large volume per atom in our tests, it missed measured formation enthalpies by 0.06 eV per atom and volumes by 1.7% on average."}, "notes": ["A learned potential took the relaxation's first steps, and DFT finished it. No distortion of lower symmetry was looked for, except any that an order of spins or orbitals brings, so the crystal may be unstable against one.", "The values with spin–orbit coupling rest on a further run, with no atom moved. All the others leave it out.", "The hull is built from a list of measured and predicted phases of these elements, in the same method. Most of those were relaxed by a learned potential and then loosely by DFT, which in a few left the potential's cell as it was.", "In our tests the cohesive energies of 22 transition metals missed by 0.4 eV per atom on average, and a compound carries its elements' errors in proportion.", "A label such as Rb1 counts that element's sites, in the structure's order.", "The formation energy is relative to bcc Rb, hcp Y (ferromagnetic in r²SCAN+rVV10, unlike the real metal; the moments lower that metal by about 40 meV per Y atom), fcc Ac and trigonal Te.", "Our list of phases has no other structure of this formula, so none was compared.", "Actinium has no stable isotope, so this crystal is radioactive.", "The gap in r²SCAN+rVV10 is typically 20 to 30% too narrow, by our tests.", "With spin–orbit coupling a gap in r²SCAN+rVV10 is usually too narrow, so it needn't be nearer the real one than the gap without."], "values": {"formation_energy_eV_per_atom": -1.718, "energy_above_hull_meV_per_atom": 11, "cohesive_energy_eV_per_atom": 4.18, "band_gap_eV": 2.01, "gap_is_direct": false, "least_direct_gap_eV": 2.34, "density_g_per_cm3": 5.29, "volume_Å3_per_atom": 40.92, "magnetic_order": "none", "formation_energy_with_spin_orbit_eV_per_atom": -1.711, "band_gap_with_spin_orbit_eV": 1.73, "least_direct_gap_with_spin_orbit_eV": 2.24, "dimensions_of_bonding": 3, "is_polar": false, "nearest_neighbours_Å": {"Y–Te": 3.14, "Ac–Te": 3.33, "Rb–Te": 3.61}, "neighbours": {"Rb1": "6 Te (4 at 3.61 and 2 at 3.77 Å) [RbTe₆ octahedron, angles 77 to 103°]", "Rb2": "6 Te (2 at 3.62, 2 at 3.64 and 2 at 3.73 Å) [RbTe₆ octahedron, angles 76 to 101°]", "Y": "6 Te at 3.14 Å [YTe₆ octahedron]", "Ac": "6 Te at 3.33 Å [AcTe₆ octahedron, angles 83 to 94°]", "Te1": "1 Y at 3.14 Å, 2 Ac at 3.33 Å and 3 Rb (2 at 3.64 and 1 at 3.77 Å)", "Te2": "1 Y at 3.14 Å, 2 Ac at 3.33 Å and 3 Rb (1 at 3.61, 1 at 3.62 and 1 at 3.73 Å)"}, "lowest_mixture_of_other_formulas": [{"formula": "RbAcTe2", "space_group": "R-3m", "share_of_atoms": 0.667, "formation_energy_eV_per_atom": -1.763, "structure_is_by_analogy": true}, {"formula": "RbYTe2", "space_group": "R-3m", "share_of_atoms": 0.333, "formation_energy_eV_per_atom": -1.66, "structure_is_by_analogy": true}], "energy_above_that_mixture_meV_per_atom": 11}, "structure": {"cell": {"a": 8.195, "b": 14.195, "c": 8.876, "beta": 107.99}, "sites": [["Rb", "2a", 0, 0, 0], ["Rb", "4g", 0, 0.3286, 0], ["Y", "2d", 0, 0.5, 0.5], ["Ac", "4h", 0, 0.166, 0.5], ["Te", "4i", 0.2561, 0, 0.7125], ["Te", "8j", 0.2279, 0.3422, 0.7108]], "relaxed_in": "r²SCAN+rVV10", "before_relaxation": {"source": "a calculated one from the Alexandria database", "space_group": "C2/m", "cell": {"a": 8.251, "b": 14.295, "c": 9.02, "beta": 107.83}, "sites": [["Rb", "2a", 0, 0, 0], ["Rb", "4g", 0, 0.3301, 0], ["Y", "2d", 0, 0.5, 0.5], ["Ac", "4h", 0, 0.1662, 0.5], ["Te", "4i", 0.2542, 0, 0.7084], ["Te", "8j", 0.2271, 0.342, 0.7076]]}}, "notes_on_the_results": {"notes": ["Through its 6 Te, Y shares edges with 6 Ac. Through its 6 Te, Ac shares edges with 3 Y and 3 Ac. That count leaves out Rb.", "No moments survive from a start with parallel spins.", "The band gap is indirect, from Γ to the zone-boundary point k = (0, 1, 0). The least direct gap lies at the zone-boundary point k = (0.5, 0.5, −0.5). Here k is in the reciprocal axes of the conventional cell."]}, "run_times": {"relaxation_and_ground_state": ["The learned potential PET-MAD, first guess at the structure, which DFT may not use (12 atoms): 11 s on 4 vCPUs (AMD EPYC).", "r²SCAN+rVV10 single point, 2 runs (12 atoms): 43 s (18 k-points) and 3.4 min (3×3×3 k-mesh, spin-polarised) on 4 vCPUs (Intel Xeon).", "r²SCAN+rVV10 relaxation, 2 runs (12 atoms): 45 s (100 k-points, 2 steps) and 95 s (3×3×3 k-mesh, 8 steps) on 16 vCPUs (Intel Xeon).", "r²SCAN+rVV10 single point with band energies, 2 runs (12 atoms, 3×3×3 k-mesh): 28 s (bands at 45 k-points) and 44 s (bands at 65 k-points) on 16 vCPUs (Intel Xeon).", "r²SCAN+rVV10 single point with band energies (12 atoms, 3×3×3 k-mesh, bands at 11 k-points): 95 s on 4 vCPUs (Intel Xeon).", "r²SCAN+rVV10+SOC single point with band energies, 2 runs (12 atoms, 18 k-points): 2.0 min (bands at 10 k-points) and 17 min (with a search for the band edges over many further k-points) on 16 vCPUs (Intel Xeon).", "Together these used 6.3 vCPU-hours."]}}